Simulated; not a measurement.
{"formula": "V2GaAl2", "space_group": "C2/c", "property": "relaxed structure and formation energy", "method": {"name": "r²SCAN", "program": "dft", "known_error": "On magnetic metals in our tests, it missed measured formation enthalpies by 0.08 eV per atom and volumes by 2% on average. Its competing phases and elements may have used any of our builds. Put on one zero, their energies agreed within 0.13 meV per atom in nine of ten, but about one magnetic run in fifty ended in another state."}, "notes": ["A learned potential took the relaxation's first steps, and DFT finished it. No distortion of lower symmetry was looked for, except any that an order of spins or orbitals brings, so the crystal may be unstable against one.", "In our tests the cohesive energies of 22 transition metals missed by 0.4 eV per atom on average, and a compound carries its elements' errors in proportion.", "The states at the Fermi level are averaged over about 0.1 eV.", "The formation energy is relative to bcc V, α-Ga and fcc Al.", "Our list of phases has no other structure of this formula, so none was compared."], "caution": "Some of these results are doubtful; see the notes after them.", "values": {"formation_energy_eV_per_atom": -0.241, "energy_above_hull_meV_per_atom": 95, "cohesive_energy_eV_per_atom": 4.11, "band_gap_eV": 0.0, "states_at_fermi_level_per_eV_per_atom": 0.43, "unenhanced_sommerfeld_coefficient_mJ_per_K2_per_mol_of_atoms": 1.01, "density_g_per_cm3": 5.1, "volume_Å3_per_atom": 14.7, "magnetic_order": "antiferromagnetic", "kind_of_order_is_decided_in_this_method": true, "net_moment_μB_per_formula_unit": 0.0, "dimensions_of_bonding": 3, "is_polar": false, "nearest_neighbours_Å": {"V–V": 2.56, "V–Ga": 2.65, "V–Al": 2.68}, "neighbours": {"V": "3 V (1 at 2.56, 1 at 2.59 and 1 at 3.10 Å), 3 Ga (1 at 2.65, 1 at 2.66 and 1 at 2.75 Å) and 6 Al at 2.68 to 2.83 Å [anticuboctahedron]", "Ga": "6 V (2 at 2.65, 2 at 2.66 and 2 at 2.75 Å) and 6 Al (2 at 2.72, 2 at 2.77 and 2 at 2.88 Å) [anticuboctahedron]", "Al": "6 V at 2.68 to 2.83 Å, 3 Ga (1 at 2.72, 1 at 2.77 and 1 at 2.88 Å) and 3 Al (2 at 2.73 and 1 at 2.74 Å) [anticuboctahedron]"}, "shortest_distances_of_other_pairs_Å": {"Ga–Ga": 3.75}, "lowest_mixture_of_other_formulas": [{"formula": "VAl", "space_group": "P2_1/m", "share_of_atoms": 0.56, "formation_energy_eV_per_atom": -0.351, "structure_is_from": "OQMD"}, {"formula": "V2Ga5", "space_group": "P4/mbm", "share_of_atoms": 0.28, "formation_energy_eV_per_atom": -0.305, "structure_is_from": "the Materials Project"}, {"formula": "VAl3", "space_group": "I4/mmm", "share_of_atoms": 0.16, "formation_energy_eV_per_atom": -0.336, "structure_is_from": "the Materials Project"}], "energy_above_that_mixture_meV_per_atom": 95}, "structure": {"cell": {"a": 9.685, "b": 4.769, "c": 6.768, "beta": 109.84}, "sites": [["V", "8f", 0.0877, 0.157, 0.4402], ["Ga", "4e", 0, 0.6683, 0.25], ["Al", "8f", 0.2006, 0.347, 0.1542]], "relaxed_in": "r²SCAN", "before_relaxation": {"source": "a calculated one from the Alexandria database", "space_group": "C2/c", "cell": {"a": 9.601, "b": 4.884, "c": 6.608, "beta": 109.33}, "sites": [["V", "8f", 0.0903, 0.1398, 0.4406], ["Ga", "4e", 0, 0.6593, 0.25], ["Al", "8f", 0.1985, 0.3489, 0.153]]}}, "notes_on_the_results": {"notes": ["The hull is built from a list of measured and predicted phases of these elements, in the same method. Most of those were relaxed by a learned potential and then loosely by DFT, which in a few left the potential's cell as it was. Where a further search of such a phase's structure and magnetic order ended lower and lowers the hull, that result counts.", "Only some starts reach its moments, and DFT often gives such a metal moments that the real one lacks, so this one's may not be real."]}, "run_times": {"relaxation_and_ground_state": ["The learned potential PET-OMat, first guess at the structure, which DFT may not use (10 atoms): 8 s on 4 vCPUs (Intel Xeon).", "r²SCAN single point, 3 runs (10 atoms): from 10 s (240 k-points, light settings) to 19 s (72 k-points, spin-polarised) on 4 vCPUs (Intel Xeon), summing to 41 s.", "r²SCAN single point, 21 runs: from 7 s (10 atoms, 675 k-points) to 25 s (20 atoms, 288 k-points, spin-polarised) on 16 vCPUs (AMD EPYC), summing to 4.1 min.", "r²SCAN relaxation, 3 runs: from 11 s (10 atoms, 240 k-points, 7 steps) to 51 s (20 atoms, 150 k-points, spin-polarised, 9 steps) on 16 vCPUs (AMD EPYC), summing to 74 s.", "r²SCAN single point with band energies (20 atoms, 288 k-points, bands at 256 k-points, spin-polarised): 39 s on 16 vCPUs (AMD EPYC).", "Together these used 1.7 vCPU-hours."]}}